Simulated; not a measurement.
{"series": "the passivants of one O vacancy (at O204, a vacancy of O) in a stack of amorphous SiO₂ on amorphous InGaZnO₄ (model 2), by the passivant", "what_changes": "the passivant", "about": "These values are gathered from the members' own records, and the series may have further members that aren't given here. A pair of members is compared in the methods that have both. The methods disagree on it if two put it in opposite orders, each by more than any stated margin, and it's otherwise too close to tell if one is within that margin. Signs are counted likewise. A percentage is null where the mean size is within the margin. Agreement between methods doesn't show that they're right.", "quantities": [{"quantity": "the binding energy against the free atoms or radicals, in eV, with the Fermi level at mid-gap in amorphous InGaZnO₄", "methods_and_checks": ["Plane-wave PAW DFT, with waves that fade out about a cutoff of 510 eV and end at 561, the one k-point (¼, ¼, ¼) and 0.01 eV of Gaussian smearing. The meta-GGA r²SCAN and the screened hybrid HSE06 each relaxed all the atoms, at a fixed lattice. The learned potential PET-MAD proposed the forms. Each defect is in its lowest held charge, and a group such as OH is whole unless a note says otherwise. A layer's band edges are calculated apart, in the same functional on a k-mesh, and lined up by the potential at its inner atoms. They are the bulk material's, and lack a thin layer's confinement, though a monolayer's are those of the lone sheet. A crystal's have r²SCAN's shift from spin–orbit coupling, which nothing else has, and a glass's lie in the tails of its bands. Against 10 measured activation energies of H₂'s reaction with dangling bonds and of the H's loss, with zero-point terms, HSE06 was 0.35 eV off on average (16% of their size). That missed our marks, but beat predicting no change between like cases. The others' mean misses were: HISS 0.36 eV (17%), r²SCAN 0.39 eV (18%). At the Si and Ge of a channel, its barriers counted from H₂ in the gas were on average 0.33 eV too low (21%), and its energies to free an H atom 0.48 eV too high (18%). Some of the measured barriers count from H₂ dissolved in the oxide, which could move that first error by 0.1 eV (6%) either way. Those are all in Si, SiGe, SiC or SiO₂, and no other material's, passivant's or step's energy was checked. r²SCAN's anharmonic X–H stretches were on average 2.6% from 12 measured ones, some of them on free surfaces. That failed our check, as it did no better between like cases than predicting no change. Against 10 measured levels of dangling bonds at Si and SiC under SiO₂, HSE06 was 0.58 eV off on average (28% of the gap). That failed our check, as it did no better between like cases than predicting no change. On Si its +1/0 levels were on average 0.31 eV too low (28%), and its 0/−1 levels 0.13 eV too high (12%). On SiC those of a C adatom over a second-layer C, which may not be the measured centre, were 2.01 eV too high (62%). Against 46 measured levels of main-group defects in bulk crystals, placed in the middle of such stacks' channels, HSE06 gave a value for 43, and was 0.13 eV off on average (7% of the gap). That missed our marks, but beat predicting no change between like cases. Against 24 measured levels of transition metals placed likewise, HSE06 was 0.18 eV off on average (13% of the gap). That passed our check. Against 9 measured levels in insulators, which are less surely assigned, HSE06 gave a value for 7, and was 0.54 eV off on average (8% of the insulator's calculated gap), mostly too low. That missed our marks, but beat predicting no change between like cases. Against 36 measured valence offsets at insulators, HSE06 was 0.73 eV off on average (36% of their size), mostly too low. That missed our marks, but beat predicting no change between like cases. HSE06's isotropic hyperfine couplings were a median of 22% from 9 measured ones. That missed our marks, but beat predicting no change between like cases. For amorphous SiO₂ on amorphous InGaZnO₄ (model 2), the HSE06 barrier for holes from amorphous InGaZnO₄ into amorphous SiO₂, as a mean over its interfaces, is 0.48 eV (30%) under one laboratory's measurement."], "members": [{"member": "2 F", "note": "At mid-gap HSE06 has the charge +2 when bare, and 0 with the passivant. Bare: In HSE06's charge +2 and +1 the atoms that have moved or rebonded reach nearly or right across the cell, so that form may need its own periodic images. Bare: In r²SCAN charge +1 lies 0.48 eV lower, by its relaxation alone, once the defect has moved to a site nearby, which isn't counted here. Bare: In HSE06 charge +2 lies 0.31 eV lower, by its relaxation alone, once the defect has moved to a site nearby, which isn't counted here. Bare: In HSE06 these atoms have left their sites in the clean stack, by up to 1.8 Å: in charge +2 and +1, O234. The energies and levels of such a charge include that rearrangement. Bare: In charge +2 the atoms ended in different forms in HSE06 and r²SCAN, so part of their difference is one of structure. Bare: In HSE06's charge +1 the stack has rebonded well beyond the defect, and an atom over 5 Å away has moved by over 1 Å. Its energy and levels include that rearrangement.", "HSE06": 9.96, "HISS": 10.11, "r²SCAN": 10.76}, {"member": "2 H", "note": "At mid-gap HSE06 has the charge +2 when bare, and +4 with the passivant. In HSE06's charge +4 the passivant has left the vacancy's neighbours, and bonds only to O233 and O76. That charge's energies and levels are those of the open vacancy with the passivant beside it. In HSE06's charge +3 the passivant has left the vacancy's neighbours, and bonds only to O134 and O233. That charge's energies and levels are those of the open vacancy with the passivant beside it. In HSE06's charge +2 the passivant has left the vacancy's neighbours, and bonds only to O134 and O233. That charge's energies and levels are those of the open vacancy with the passivant beside it. Bare: In r²SCAN charge +1 lies 0.48 eV lower, by its relaxation alone, once the defect has moved to a site nearby, which isn't counted here. Bare: In HSE06 charge +2 lies 0.30 eV lower, by its relaxation alone, once the defect has moved to a site nearby, which isn't counted here. Bare: In HSE06 these atoms have left their sites in the clean stack, by up to 2.2 Å: in charge +2, In36, O120 and O234; in charge +1, O234. The energies and levels of such a charge include that rearrangement. Bare: In charge +2 the atoms ended in different forms in HSE06 and r²SCAN, so part of their difference is one of structure. Bare: In HSE06's charge +2 and +1 the stack has rebonded well beyond the defect, and an atom over 5 Å away has moved by over 1 Å. Its energy and levels include that rearrangement. With the passivant: In HSE06 these atoms have left their sites in the clean stack, by up to 2.2 Å: in charge +4, In36, O120 and O234; in charge +3 and +2, In36. The energies and levels of such a charge include that rearrangement. With the passivant: In charge +4 the atoms ended in different forms in HSE06 and r²SCAN, so part of their difference is one of structure. With the passivant: In HSE06's charge +4 the stack has rebonded well beyond the defect, and an atom over 5 Å away has moved by over 1 Å. Its energy and levels include that rearrangement. With the passivant: In HSE06 the far atoms' potential fits the model of charge +4 poorly, so its correction is less sure.", "HSE06": 7.6, "HISS": 7.78, "r²SCAN": 6.97}, {"member": "Cl", "note": "At mid-gap HSE06 has the charge +2 when bare, and +1 with the passivant. Bare: In HSE06's charge +2 and +1 the atoms that have moved or rebonded reach nearly or right across the cell, so that form may need its own periodic images. Bare: In r²SCAN charge +1 lies 0.48 eV lower, by its relaxation alone, once the defect has moved to a site nearby, which isn't counted here. Bare: In HSE06 charge +2 lies 0.31 eV lower, by its relaxation alone, once the defect has moved to a site nearby, which isn't counted here. Bare: In HSE06 these atoms have left their sites in the clean stack, by up to 1.8 Å: in charge +2 and +1, O234. The energies and levels of such a charge include that rearrangement. Bare: In charge +2 the atoms ended in different forms in HSE06 and r²SCAN, so part of their difference is one of structure. Bare: In HSE06's charge +1 the stack has rebonded well beyond the defect, and an atom over 5 Å away has moved by over 1 Å. Its energy and levels include that rearrangement. With the passivant: In r²SCAN charge +1 lies 0.50 eV lower, by its relaxation alone, once the defect has moved to a site nearby, which isn't counted here.", "HSE06": 3.63, "HISS": 3.63, "r²SCAN": 3.79}, {"member": "F", "note": "At mid-gap HSE06 has the charge +2 when bare, and +1 with the passivant. Bare: In HSE06's charge +2 and +1 the atoms that have moved or rebonded reach nearly or right across the cell, so that form may need its own periodic images. Bare: In r²SCAN charge +1 lies 0.48 eV lower, by its relaxation alone, once the defect has moved to a site nearby, which isn't counted here. Bare: In HSE06 charge +2 lies 0.31 eV lower, by its relaxation alone, once the defect has moved to a site nearby, which isn't counted here. Bare: In HSE06 these atoms have left their sites in the clean stack, by up to 1.8 Å: in charge +2 and +1, O234. The energies and levels of such a charge include that rearrangement. Bare: In charge +2 the atoms ended in different forms in HSE06 and r²SCAN, so part of their difference is one of structure. Bare: In HSE06's charge +1 the stack has rebonded well beyond the defect, and an atom over 5 Å away has moved by over 1 Å. Its energy and levels include that rearrangement. With the passivant: In r²SCAN charge +1 lies 0.75 eV lower, by its relaxation alone, once the defect has moved to a site nearby, which isn't counted here. With the passivant: In HSE06's charge −1 the stack has rebonded well beyond the defect, and an atom over 5 Å away has moved by over 1 Å. Its energy and levels include that rearrangement.", "HSE06": 5.5, "HISS": 5.56, "r²SCAN": 5.73}, {"member": "H", "note": "At mid-gap HSE06 has the charge +2 when bare, and +3 with the passivant. In HSE06's charge +3 the passivant has left the vacancy's neighbours, and bonds only to O76. That charge's energies and levels are those of the open vacancy with the passivant beside it. In HSE06's charge +2 the passivant has left the vacancy's neighbours, and bonds only to O76. That charge's energies and levels are those of the open vacancy with the passivant beside it. In HSE06's charge +1 the passivant has left the vacancy's neighbours, and bonds only to O76. That charge's energies and levels are those of the open vacancy with the passivant beside it. Bare: In r²SCAN charge +1 lies 0.48 eV lower, by its relaxation alone, once the defect has moved to a site nearby, which isn't counted here. Bare: In HSE06 charge +2 lies 0.30 eV lower, by its relaxation alone, once the defect has moved to a site nearby, which isn't counted here. Bare: In HSE06 these atoms have left their sites in the clean stack, by up to 2.2 Å: in charge +2, In36, O120 and O234; in charge +1, O234; in charge −1, O90 and Si157. The energies and levels of such a charge include that rearrangement. Bare: In charge +2 the atoms ended in different forms in HSE06 and r²SCAN, so part of their difference is one of structure. Bare: In HSE06's charge +2, +1 and −1 the stack has rebonded well beyond the defect, and an atom over 5 Å away has moved by over 1 Å. Its energy and levels include that rearrangement. With the passivant: In r²SCAN charge +1 lies 1.25 eV lower, by its relaxation alone, once the defect has moved to a site nearby, which isn't counted here. With the passivant: In HSE06 these atoms have left their sites in the clean stack, by up to 2.3 Å: in charge +3, In36, O90, O120 and O234; in charge +2, Si157; in charge −1, O90 and Si157. The energies and levels of such a charge include that rearrangement. With the passivant: In HSE06's charge +3 and −1 the stack has rebonded well beyond the defect, and an atom over 5 Å away has moved by over 1 Å. Its energy and levels include that rearrangement. With the passivant: In HSE06 the far atoms' potential fits the model of charge +3 poorly, so its correction is less sure.", "HSE06": 4.25, "HISS": 4.29, "r²SCAN": 3.84}, {"member": "H and F", "note": "At mid-gap HSE06 has the charge +2 when bare, and +2 with the passivant. Bare: In HSE06's charge +2 and +1 the atoms that have moved or rebonded reach nearly or right across the cell, so that form may need its own periodic images. Bare: In r²SCAN charge +1 lies 0.48 eV lower, by its relaxation alone, once the defect has moved to a site nearby, which isn't counted here. Bare: In HSE06 charge +2 lies 0.31 eV lower, by its relaxation alone, once the defect has moved to a site nearby, which isn't counted here. Bare: In HSE06 these atoms have left their sites in the clean stack, by up to 1.8 Å: in charge +2 and +1, O234. The energies and levels of such a charge include that rearrangement. Bare: In charge +2 the atoms ended in different forms in HSE06 and r²SCAN, so part of their difference is one of structure. Bare: In HSE06's charge +1 the stack has rebonded well beyond the defect, and an atom over 5 Å away has moved by over 1 Å. Its energy and levels include that rearrangement. With the passivant: In HSE06's charge +2 every held start rebonded, so that the defect left the site at which it was made, or spread into the glass. A level to a charge that stayed includes that rearrangement, which needn't be undone when the carrier returns.", "HSE06": 8.09, "HISS": 8.21, "r²SCAN": 8.07}, {"member": "H and OH", "note": "At mid-gap HSE06 has the charge +2 when bare, and 0 with the passivant. Bare: In HSE06's charge +2 and +1 the atoms that have moved or rebonded reach nearly or right across the cell, so that form may need its own periodic images. Bare: In r²SCAN charge +1 lies 0.48 eV lower, by its relaxation alone, once the defect has moved to a site nearby, which isn't counted here. Bare: In HSE06 charge +2 lies 0.31 eV lower, by its relaxation alone, once the defect has moved to a site nearby, which isn't counted here. Bare: In HSE06 these atoms have left their sites in the clean stack, by up to 1.8 Å: in charge +2 and +1, O234. The energies and levels of such a charge include that rearrangement. Bare: In charge +2 the atoms ended in different forms in HSE06 and r²SCAN, so part of their difference is one of structure. Bare: In HSE06's charge +1 the stack has rebonded well beyond the defect, and an atom over 5 Å away has moved by over 1 Å. Its energy and levels include that rearrangement.", "HSE06": 6.35, "HISS": 6.38, "r²SCAN": 6.96}, {"member": "N", "note": "At mid-gap HSE06 has the charge +2 when bare, and +1 with the passivant. Bare: In HSE06's charge +2 and +1 the atoms that have moved or rebonded reach nearly or right across the cell, so that form may need its own periodic images. In HSE06's charge +5 the passivant has left the vacancy's neighbours, and bonds only to O177 and O233. The vacancy has itself moved or spread, so that charge's energies and levels include a rearrangement, which the bare defect's may lack. Bare: In r²SCAN charge +1 lies 0.48 eV lower, by its relaxation alone, once the defect has moved to a site nearby, which isn't counted here. Bare: In HSE06 charge +2 lies 0.31 eV lower, by its relaxation alone, once the defect has moved to a site nearby, which isn't counted here. Bare: In HSE06 these atoms have left their sites in the clean stack, by up to 1.8 Å: in charge +2 and +1, O234. The energies and levels of such a charge include that rearrangement. Bare: In charge +2 the atoms ended in different forms in HSE06 and r²SCAN, so part of their difference is one of structure. Bare: In HSE06's charge +1 the stack has rebonded well beyond the defect, and an atom over 5 Å away has moved by over 1 Å. Its energy and levels include that rearrangement. With the passivant: In HSE06 these atoms have left their sites in the clean stack, by up to 2.2 Å: in charge +5, In36, O79, Si157, Si164 and O233; in charge +4 and +3, In36, Si157 and O233; in charge +2, Si157. The energies and levels of such a charge include that rearrangement. With the passivant: In HSE06's charge +5, +4 and +3 the stack has rebonded well beyond the defect, and an atom over 5 Å away has moved by over 1 Å. Its energy and levels include that rearrangement. With the passivant: In HSE06 the far atoms' potential fits the model of charge +5 and +4 poorly, so its correction is less sure. ", "HSE06": 4.05, "HISS": 3.76, "r²SCAN": 4.43}, {"member": "NH", "note": "At mid-gap HSE06 has the charge +2 when bare, and 0 with the passivant. Bare: In HSE06's charge +2 and +1 the atoms that have moved or rebonded reach nearly or right across the cell, so that form may need its own periodic images. In HSE06's charge +6 the group has come apart, as H247 has left it. In HSE06's charge +5 the group has come apart, as H247 has left it. In HSE06's charge +4 the group has come apart, as H247 has left it. In HSE06's charge +3 the group has come apart, as H247 has left it. Bare: In r²SCAN charge +1 lies 0.48 eV lower, by its relaxation alone, once the defect has moved to a site nearby, which isn't counted here. Bare: In HSE06 charge +2 lies 0.31 eV lower, by its relaxation alone, once the defect has moved to a site nearby, which isn't counted here. Bare: In HSE06 these atoms have left their sites in the clean stack, by up to 1.8 Å: in charge +2 and +1, O234. The energies and levels of such a charge include that rearrangement. Bare: In charge +2 the atoms ended in different forms in HSE06 and r²SCAN, so part of their difference is one of structure. Bare: In HSE06's charge +1 the stack has rebonded well beyond the defect, and an atom over 5 Å away has moved by over 1 Å. Its energy and levels include that rearrangement. With the passivant: In HSE06 these atoms have left their sites in the clean stack, by up to 3.0 Å: in charge +6 and +5, Zn56, Si157, O177 and O233; in charge +4, Zn56 and O177; in charge +2, Si157. The energies and levels of such a charge include that rearrangement. With the passivant: In charge +6, +4, +3 and +1 the atoms ended in different forms in HSE06 and r²SCAN, so part of their difference is one of structure. With the passivant: In HSE06's charge +6, +5 and +4 the stack has rebonded well beyond the defect, and an atom over 5 Å away has moved by over 1 Å. Its energy and levels include that rearrangement. With the passivant: In HSE06 the far atoms' potential fits the model of charge +6, +5 and +4 poorly, so its correction is less sure. ", "HSE06": 5.29, "HISS": 5.16, "r²SCAN": 5.76}, {"member": "S", "note": "At mid-gap HSE06 has the charge +2 when bare, and +2 with the passivant. Bare: In HSE06's charge +2 and +1 the atoms that have moved or rebonded reach nearly or right across the cell, so that form may need its own periodic images. Bare: In r²SCAN charge +1 lies 0.48 eV lower, by its relaxation alone, once the defect has moved to a site nearby, which isn't counted here. Bare: In HSE06 charge +2 lies 0.31 eV lower, by its relaxation alone, once the defect has moved to a site nearby, which isn't counted here. Bare: In HSE06 these atoms have left their sites in the clean stack, by up to 1.8 Å: in charge +2 and +1, O234. The energies and levels of such a charge include that rearrangement. Bare: In charge +2 the atoms ended in different forms in HSE06 and r²SCAN, so part of their difference is one of structure. Bare: In HSE06's charge +1 the stack has rebonded well beyond the defect, and an atom over 5 Å away has moved by over 1 Å. Its energy and levels include that rearrangement. With the passivant: In charge +1 the atoms ended in different forms in HSE06 and r²SCAN, so part of their difference is one of structure. ", "HSE06": 3.85, "HISS": 3.63, "r²SCAN": 4.23}], "agreement": {"margin": 0.05, "all methods": {"on_each_member's_sign": {"agree": 10, "disagree": 0}, "on_each_pair's_order": {"agree": 39, "disagree": 2, "too_close_to_tell": 4}}, "HISS against HSE06": {"on_each_member's_sign": {"agree": 10, "disagree": 0}, "on_each_pair's_order": {"agree": 44, "disagree": 0, "too_close_to_tell": 1}, "mean_difference": -0.006, "mean_absolute_difference_as_percent_of_the_mean_size": 2.1, "mean_absolute_difference_in_changes_between_members_as_percent_of_their_mean_size": 7.4}, "r²SCAN against HSE06": {"on_each_member's_sign": {"agree": 10, "disagree": 0}, "on_each_pair's_order": {"agree": 40, "disagree": 2, "too_close_to_tell": 3}, "mean_difference": 0.197, "mean_absolute_difference_as_percent_of_the_mean_size": 7.0, "mean_absolute_difference_in_changes_between_members_as_percent_of_their_mean_size": 21.0}}}, {"quantity": "the energy that passivation takes up, in eV, with atoms exchanged with their elements and the Fermi level at mid-gap in amorphous InGaZnO₄", "methods_and_checks": ["Plane-wave PAW DFT, with waves that fade out about a cutoff of 510 eV and end at 561, the one k-point (¼, ¼, ¼) and 0.01 eV of Gaussian smearing. The meta-GGA r²SCAN and the screened hybrid HSE06 each relaxed all the atoms, at a fixed lattice. The learned potential PET-MAD proposed the forms. Each defect is in its lowest held charge, and a group such as OH is whole unless a note says otherwise. A layer's band edges are calculated apart, in the same functional on a k-mesh, and lined up by the potential at its inner atoms. They are the bulk material's, and lack a thin layer's confinement, though a monolayer's are those of the lone sheet. A crystal's have r²SCAN's shift from spin–orbit coupling, which nothing else has, and a glass's lie in the tails of its bands. Against 10 measured activation energies of H₂'s reaction with dangling bonds and of the H's loss, with zero-point terms, HSE06 was 0.35 eV off on average (16% of their size). That missed our marks, but beat predicting no change between like cases. The others' mean misses were: HISS 0.36 eV (17%), r²SCAN 0.39 eV (18%). At the Si and Ge of a channel, its barriers counted from H₂ in the gas were on average 0.33 eV too low (21%), and its energies to free an H atom 0.48 eV too high (18%). Some of the measured barriers count from H₂ dissolved in the oxide, which could move that first error by 0.1 eV (6%) either way. Those are all in Si, SiGe, SiC or SiO₂, and no other material's, passivant's or step's energy was checked. r²SCAN's anharmonic X–H stretches were on average 2.6% from 12 measured ones, some of them on free surfaces. That failed our check, as it did no better between like cases than predicting no change. Against 10 measured levels of dangling bonds at Si and SiC under SiO₂, HSE06 was 0.58 eV off on average (28% of the gap). That failed our check, as it did no better between like cases than predicting no change. On Si its +1/0 levels were on average 0.31 eV too low (28%), and its 0/−1 levels 0.13 eV too high (12%). On SiC those of a C adatom over a second-layer C, which may not be the measured centre, were 2.01 eV too high (62%). Against 46 measured levels of main-group defects in bulk crystals, placed in the middle of such stacks' channels, HSE06 gave a value for 43, and was 0.13 eV off on average (7% of the gap). That missed our marks, but beat predicting no change between like cases. Against 24 measured levels of transition metals placed likewise, HSE06 was 0.18 eV off on average (13% of the gap). That passed our check. Against 9 measured levels in insulators, which are less surely assigned, HSE06 gave a value for 7, and was 0.54 eV off on average (8% of the insulator's calculated gap), mostly too low. That missed our marks, but beat predicting no change between like cases. Against 36 measured valence offsets at insulators, HSE06 was 0.73 eV off on average (36% of their size), mostly too low. That missed our marks, but beat predicting no change between like cases. HSE06's isotropic hyperfine couplings were a median of 22% from 9 measured ones. That missed our marks, but beat predicting no change between like cases. For amorphous SiO₂ on amorphous InGaZnO₄ (model 2), the HSE06 barrier for holes from amorphous InGaZnO₄ into amorphous SiO₂, as a mean over its interfaces, is 0.48 eV (30%) under one laboratory's measurement."], "members": [{"member": "2 F", "note": "At mid-gap HSE06 has the charge +2 when bare, and 0 with the passivant. Bare: In HSE06's charge +2 and +1 the atoms that have moved or rebonded reach nearly or right across the cell, so that form may need its own periodic images. Bare: In r²SCAN charge +1 lies 0.48 eV lower, by its relaxation alone, once the defect has moved to a site nearby, which isn't counted here. Bare: In HSE06 charge +2 lies 0.31 eV lower, by its relaxation alone, once the defect has moved to a site nearby, which isn't counted here. Bare: In HSE06 these atoms have left their sites in the clean stack, by up to 1.8 Å: in charge +2 and +1, O234. The energies and levels of such a charge include that rearrangement. Bare: In charge +2 the atoms ended in different forms in HSE06 and r²SCAN, so part of their difference is one of structure. Bare: In HSE06's charge +1 the stack has rebonded well beyond the defect, and an atom over 5 Å away has moved by over 1 Å. Its energy and levels include that rearrangement.", "HSE06": -8.41, "HISS": -8.81, "r²SCAN": -9.05}, {"member": "2 H", "note": "At mid-gap HSE06 has the charge +2 when bare, and +4 with the passivant. In HSE06's charge +4 the passivant has left the vacancy's neighbours, and bonds only to O233 and O76. That charge's energies and levels are those of the open vacancy with the passivant beside it. In HSE06's charge +3 the passivant has left the vacancy's neighbours, and bonds only to O134 and O233. That charge's energies and levels are those of the open vacancy with the passivant beside it. In HSE06's charge +2 the passivant has left the vacancy's neighbours, and bonds only to O134 and O233. That charge's energies and levels are those of the open vacancy with the passivant beside it. Bare: In r²SCAN charge +1 lies 0.48 eV lower, by its relaxation alone, once the defect has moved to a site nearby, which isn't counted here. Bare: In HSE06 charge +2 lies 0.30 eV lower, by its relaxation alone, once the defect has moved to a site nearby, which isn't counted here. Bare: In HSE06 these atoms have left their sites in the clean stack, by up to 2.2 Å: in charge +2, In36, O120 and O234; in charge +1, O234. The energies and levels of such a charge include that rearrangement. Bare: In charge +2 the atoms ended in different forms in HSE06 and r²SCAN, so part of their difference is one of structure. Bare: In HSE06's charge +2 and +1 the stack has rebonded well beyond the defect, and an atom over 5 Å away has moved by over 1 Å. Its energy and levels include that rearrangement. With the passivant: In HSE06 these atoms have left their sites in the clean stack, by up to 2.2 Å: in charge +4, In36, O120 and O234; in charge +3 and +2, In36. The energies and levels of such a charge include that rearrangement. With the passivant: In charge +4 the atoms ended in different forms in HSE06 and r²SCAN, so part of their difference is one of structure. With the passivant: In HSE06's charge +4 the stack has rebonded well beyond the defect, and an atom over 5 Å away has moved by over 1 Å. Its energy and levels include that rearrangement. With the passivant: In HSE06 the far atoms' potential fits the model of charge +4 poorly, so its correction is less sure.", "HSE06": -3.07, "HISS": -3.26, "r²SCAN": -2.3}, {"member": "Cl", "note": "At mid-gap HSE06 has the charge +2 when bare, and +1 with the passivant. Bare: In HSE06's charge +2 and +1 the atoms that have moved or rebonded reach nearly or right across the cell, so that form may need its own periodic images. Bare: In r²SCAN charge +1 lies 0.48 eV lower, by its relaxation alone, once the defect has moved to a site nearby, which isn't counted here. Bare: In HSE06 charge +2 lies 0.31 eV lower, by its relaxation alone, once the defect has moved to a site nearby, which isn't counted here. Bare: In HSE06 these atoms have left their sites in the clean stack, by up to 1.8 Å: in charge +2 and +1, O234. The energies and levels of such a charge include that rearrangement. Bare: In charge +2 the atoms ended in different forms in HSE06 and r²SCAN, so part of their difference is one of structure. Bare: In HSE06's charge +1 the stack has rebonded well beyond the defect, and an atom over 5 Å away has moved by over 1 Å. Its energy and levels include that rearrangement. With the passivant: In r²SCAN charge +1 lies 0.50 eV lower, by its relaxation alone, once the defect has moved to a site nearby, which isn't counted here.", "HSE06": -2.33, "HISS": -2.42, "r²SCAN": -2.5}, {"member": "F", "note": "At mid-gap HSE06 has the charge +2 when bare, and +1 with the passivant. Bare: In HSE06's charge +2 and +1 the atoms that have moved or rebonded reach nearly or right across the cell, so that form may need its own periodic images. Bare: In r²SCAN charge +1 lies 0.48 eV lower, by its relaxation alone, once the defect has moved to a site nearby, which isn't counted here. Bare: In HSE06 charge +2 lies 0.31 eV lower, by its relaxation alone, once the defect has moved to a site nearby, which isn't counted here. Bare: In HSE06 these atoms have left their sites in the clean stack, by up to 1.8 Å: in charge +2 and +1, O234. The energies and levels of such a charge include that rearrangement. Bare: In charge +2 the atoms ended in different forms in HSE06 and r²SCAN, so part of their difference is one of structure. Bare: In HSE06's charge +1 the stack has rebonded well beyond the defect, and an atom over 5 Å away has moved by over 1 Å. Its energy and levels include that rearrangement. With the passivant: In r²SCAN charge +1 lies 0.75 eV lower, by its relaxation alone, once the defect has moved to a site nearby, which isn't counted here. With the passivant: In HSE06's charge −1 the stack has rebonded well beyond the defect, and an atom over 5 Å away has moved by over 1 Å. Its energy and levels include that rearrangement.", "HSE06": -4.72, "HISS": -4.91, "r²SCAN": -4.87}, {"member": "H", "note": "At mid-gap HSE06 has the charge +2 when bare, and +3 with the passivant. In HSE06's charge +3 the passivant has left the vacancy's neighbours, and bonds only to O76. That charge's energies and levels are those of the open vacancy with the passivant beside it. In HSE06's charge +2 the passivant has left the vacancy's neighbours, and bonds only to O76. That charge's energies and levels are those of the open vacancy with the passivant beside it. In HSE06's charge +1 the passivant has left the vacancy's neighbours, and bonds only to O76. That charge's energies and levels are those of the open vacancy with the passivant beside it. Bare: In r²SCAN charge +1 lies 0.48 eV lower, by its relaxation alone, once the defect has moved to a site nearby, which isn't counted here. Bare: In HSE06 charge +2 lies 0.30 eV lower, by its relaxation alone, once the defect has moved to a site nearby, which isn't counted here. Bare: In HSE06 these atoms have left their sites in the clean stack, by up to 2.2 Å: in charge +2, In36, O120 and O234; in charge +1, O234; in charge −1, O90 and Si157. The energies and levels of such a charge include that rearrangement. Bare: In charge +2 the atoms ended in different forms in HSE06 and r²SCAN, so part of their difference is one of structure. Bare: In HSE06's charge +2, +1 and −1 the stack has rebonded well beyond the defect, and an atom over 5 Å away has moved by over 1 Å. Its energy and levels include that rearrangement. With the passivant: In r²SCAN charge +1 lies 1.25 eV lower, by its relaxation alone, once the defect has moved to a site nearby, which isn't counted here. With the passivant: In HSE06 these atoms have left their sites in the clean stack, by up to 2.3 Å: in charge +3, In36, O90, O120 and O234; in charge +2, Si157; in charge −1, O90 and Si157. The energies and levels of such a charge include that rearrangement. With the passivant: In HSE06's charge +3 and −1 the stack has rebonded well beyond the defect, and an atom over 5 Å away has moved by over 1 Å. Its energy and levels include that rearrangement. With the passivant: In HSE06 the far atoms' potential fits the model of charge +3 poorly, so its correction is less sure.", "HSE06": -1.98, "HISS": -2.03, "r²SCAN": -1.51}, {"member": "H and F", "note": "At mid-gap HSE06 has the charge +2 when bare, and +2 with the passivant. Bare: In HSE06's charge +2 and +1 the atoms that have moved or rebonded reach nearly or right across the cell, so that form may need its own periodic images. Bare: In r²SCAN charge +1 lies 0.48 eV lower, by its relaxation alone, once the defect has moved to a site nearby, which isn't counted here. Bare: In HSE06 charge +2 lies 0.31 eV lower, by its relaxation alone, once the defect has moved to a site nearby, which isn't counted here. Bare: In HSE06 these atoms have left their sites in the clean stack, by up to 1.8 Å: in charge +2 and +1, O234. The energies and levels of such a charge include that rearrangement. Bare: In charge +2 the atoms ended in different forms in HSE06 and r²SCAN, so part of their difference is one of structure. Bare: In HSE06's charge +1 the stack has rebonded well beyond the defect, and an atom over 5 Å away has moved by over 1 Å. Its energy and levels include that rearrangement. With the passivant: In HSE06's charge +2 every held start rebonded, so that the defect left the site at which it was made, or spread into the glass. A level to a charge that stayed includes that rearrangement, which needn't be undone when the carrier returns.", "HSE06": -5.05, "HISS": -5.3, "r²SCAN": -4.88}, {"member": "H and OH", "note": "At mid-gap HSE06 has the charge +2 when bare, and 0 with the passivant. Bare: In HSE06's charge +2 and +1 the atoms that have moved or rebonded reach nearly or right across the cell, so that form may need its own periodic images. Bare: In r²SCAN charge +1 lies 0.48 eV lower, by its relaxation alone, once the defect has moved to a site nearby, which isn't counted here. Bare: In HSE06 charge +2 lies 0.31 eV lower, by its relaxation alone, once the defect has moved to a site nearby, which isn't counted here. Bare: In HSE06 these atoms have left their sites in the clean stack, by up to 1.8 Å: in charge +2 and +1, O234. The energies and levels of such a charge include that rearrangement. Bare: In charge +2 the atoms ended in different forms in HSE06 and r²SCAN, so part of their difference is one of structure. Bare: In HSE06's charge +1 the stack has rebonded well beyond the defect, and an atom over 5 Å away has moved by over 1 Å. Its energy and levels include that rearrangement.", "HSE06": -3.69, "HISS": -3.89, "r²SCAN": -4.18}, {"member": "N", "note": "At mid-gap HSE06 has the charge +2 when bare, and +1 with the passivant. Bare: In HSE06's charge +2 and +1 the atoms that have moved or rebonded reach nearly or right across the cell, so that form may need its own periodic images. In HSE06's charge +5 the passivant has left the vacancy's neighbours, and bonds only to O177 and O233. The vacancy has itself moved or spread, so that charge's energies and levels include a rearrangement, which the bare defect's may lack. Bare: In r²SCAN charge +1 lies 0.48 eV lower, by its relaxation alone, once the defect has moved to a site nearby, which isn't counted here. Bare: In HSE06 charge +2 lies 0.31 eV lower, by its relaxation alone, once the defect has moved to a site nearby, which isn't counted here. Bare: In HSE06 these atoms have left their sites in the clean stack, by up to 1.8 Å: in charge +2 and +1, O234. The energies and levels of such a charge include that rearrangement. Bare: In charge +2 the atoms ended in different forms in HSE06 and r²SCAN, so part of their difference is one of structure. Bare: In HSE06's charge +1 the stack has rebonded well beyond the defect, and an atom over 5 Å away has moved by over 1 Å. Its energy and levels include that rearrangement. With the passivant: In HSE06 these atoms have left their sites in the clean stack, by up to 2.2 Å: in charge +5, In36, O79, Si157, Si164 and O233; in charge +4 and +3, In36, Si157 and O233; in charge +2, Si157. The energies and levels of such a charge include that rearrangement. With the passivant: In HSE06's charge +5, +4 and +3 the stack has rebonded well beyond the defect, and an atom over 5 Å away has moved by over 1 Å. Its energy and levels include that rearrangement. With the passivant: In HSE06 the far atoms' potential fits the model of charge +5 and +4 poorly, so its correction is less sure. ", "r²SCAN": 0.35}, {"member": "NH", "note": "At mid-gap HSE06 has the charge +2 when bare, and 0 with the passivant. Bare: In HSE06's charge +2 and +1 the atoms that have moved or rebonded reach nearly or right across the cell, so that form may need its own periodic images. In HSE06's charge +6 the group has come apart, as H247 has left it. In HSE06's charge +5 the group has come apart, as H247 has left it. In HSE06's charge +4 the group has come apart, as H247 has left it. In HSE06's charge +3 the group has come apart, as H247 has left it. Bare: In r²SCAN charge +1 lies 0.48 eV lower, by its relaxation alone, once the defect has moved to a site nearby, which isn't counted here. Bare: In HSE06 charge +2 lies 0.31 eV lower, by its relaxation alone, once the defect has moved to a site nearby, which isn't counted here. Bare: In HSE06 these atoms have left their sites in the clean stack, by up to 1.8 Å: in charge +2 and +1, O234. The energies and levels of such a charge include that rearrangement. Bare: In charge +2 the atoms ended in different forms in HSE06 and r²SCAN, so part of their difference is one of structure. Bare: In HSE06's charge +1 the stack has rebonded well beyond the defect, and an atom over 5 Å away has moved by over 1 Å. Its energy and levels include that rearrangement. With the passivant: In HSE06 these atoms have left their sites in the clean stack, by up to 3.0 Å: in charge +6 and +5, Zn56, Si157, O177 and O233; in charge +4, Zn56 and O177; in charge +2, Si157. The energies and levels of such a charge include that rearrangement. With the passivant: In charge +6, +4, +3 and +1 the atoms ended in different forms in HSE06 and r²SCAN, so part of their difference is one of structure. With the passivant: In HSE06's charge +6, +5 and +4 the stack has rebonded well beyond the defect, and an atom over 5 Å away has moved by over 1 Å. Its energy and levels include that rearrangement. With the passivant: In HSE06 the far atoms' potential fits the model of charge +6, +5 and +4 poorly, so its correction is less sure. ", "HSE06": -1.82, "HISS": -1.85, "r²SCAN": -2.3}, {"member": "S", "note": "At mid-gap HSE06 has the charge +2 when bare, and +2 with the passivant. Bare: In HSE06's charge +2 and +1 the atoms that have moved or rebonded reach nearly or right across the cell, so that form may need its own periodic images. Bare: In r²SCAN charge +1 lies 0.48 eV lower, by its relaxation alone, once the defect has moved to a site nearby, which isn't counted here. Bare: In HSE06 charge +2 lies 0.31 eV lower, by its relaxation alone, once the defect has moved to a site nearby, which isn't counted here. Bare: In HSE06 these atoms have left their sites in the clean stack, by up to 1.8 Å: in charge +2 and +1, O234. The energies and levels of such a charge include that rearrangement. Bare: In charge +2 the atoms ended in different forms in HSE06 and r²SCAN, so part of their difference is one of structure. Bare: In HSE06's charge +1 the stack has rebonded well beyond the defect, and an atom over 5 Å away has moved by over 1 Å. Its energy and levels include that rearrangement. With the passivant: In charge +1 the atoms ended in different forms in HSE06 and r²SCAN, so part of their difference is one of structure. ", "HSE06": -1.0, "r²SCAN": -1.29}]}, {"quantity": "the level +4/+3 with the passivant, in eV over the valence edge of amorphous InGaZnO₄", "methods_and_checks": ["Plane-wave PAW DFT, with waves that fade out about a cutoff of 510 eV and end at 561, the one k-point (¼, ¼, ¼) and 0.01 eV of Gaussian smearing. The meta-GGA r²SCAN and the screened hybrid HSE06 each relaxed all the atoms, at a fixed lattice. The learned potential PET-MAD proposed the forms. Each defect is in its lowest held charge, and a group such as OH is whole unless a note says otherwise. A layer's band edges are calculated apart, in the same functional on a k-mesh, and lined up by the potential at its inner atoms. They are the bulk material's, and lack a thin layer's confinement, though a monolayer's are those of the lone sheet. A crystal's have r²SCAN's shift from spin–orbit coupling, which nothing else has, and a glass's lie in the tails of its bands. Against 10 measured activation energies of H₂'s reaction with dangling bonds and of the H's loss, with zero-point terms, HSE06 was 0.35 eV off on average (16% of their size). That missed our marks, but beat predicting no change between like cases. The others' mean misses were: HISS 0.36 eV (17%), r²SCAN 0.39 eV (18%). At the Si and Ge of a channel, its barriers counted from H₂ in the gas were on average 0.33 eV too low (21%), and its energies to free an H atom 0.48 eV too high (18%). Some of the measured barriers count from H₂ dissolved in the oxide, which could move that first error by 0.1 eV (6%) either way. Those are all in Si, SiGe, SiC or SiO₂, and no other material's, passivant's or step's energy was checked. r²SCAN's anharmonic X–H stretches were on average 2.6% from 12 measured ones, some of them on free surfaces. That failed our check, as it did no better between like cases than predicting no change. Against 10 measured levels of dangling bonds at Si and SiC under SiO₂, HSE06 was 0.58 eV off on average (28% of the gap). That failed our check, as it did no better between like cases than predicting no change. On Si its +1/0 levels were on average 0.31 eV too low (28%), and its 0/−1 levels 0.13 eV too high (12%). On SiC those of a C adatom over a second-layer C, which may not be the measured centre, were 2.01 eV too high (62%). Against 46 measured levels of main-group defects in bulk crystals, placed in the middle of such stacks' channels, HSE06 gave a value for 43, and was 0.13 eV off on average (7% of the gap). That missed our marks, but beat predicting no change between like cases. Against 24 measured levels of transition metals placed likewise, HSE06 was 0.18 eV off on average (13% of the gap). That passed our check. Against 9 measured levels in insulators, which are less surely assigned, HSE06 gave a value for 7, and was 0.54 eV off on average (8% of the insulator's calculated gap), mostly too low. That missed our marks, but beat predicting no change between like cases. Against 36 measured valence offsets at insulators, HSE06 was 0.73 eV off on average (36% of their size), mostly too low. That missed our marks, but beat predicting no change between like cases. HSE06's isotropic hyperfine couplings were a median of 22% from 9 measured ones. That missed our marks, but beat predicting no change between like cases. For amorphous SiO₂ on amorphous InGaZnO₄ (model 2), the HSE06 barrier for holes from amorphous InGaZnO₄ into amorphous SiO₂, as a mean over its interfaces, is 0.48 eV (30%) under one laboratory's measurement."], "members": [{"member": "2 H", "note": "In HSE06 these two charges are never the lowest together. In HSE06's charge +4 the passivant has left the vacancy's neighbours, and bonds only to O233 and O76. That charge's energies and levels are those of the open vacancy with the passivant beside it. In HSE06's charge +3 the passivant has left the vacancy's neighbours, and bonds only to O134 and O233. That charge's energies and levels are those of the open vacancy with the passivant beside it. In HSE06's charge +2 the passivant has left the vacancy's neighbours, and bonds only to O134 and O233. That charge's energies and levels are those of the open vacancy with the passivant beside it. Bare: In r²SCAN charge +1 lies 0.48 eV lower, by its relaxation alone, once the defect has moved to a site nearby, which isn't counted here. Bare: In HSE06 charge +2 lies 0.30 eV lower, by its relaxation alone, once the defect has moved to a site nearby, which isn't counted here. Bare: In HSE06 these atoms have left their sites in the clean stack, by up to 2.2 Å: in charge +2, In36, O120 and O234; in charge +1, O234. The energies and levels of such a charge include that rearrangement. Bare: In charge +2 the atoms ended in different forms in HSE06 and r²SCAN, so part of their difference is one of structure. Bare: In HSE06's charge +2 and +1 the stack has rebonded well beyond the defect, and an atom over 5 Å away has moved by over 1 Å. Its energy and levels include that rearrangement. With the passivant: In HSE06 these atoms have left their sites in the clean stack, by up to 2.2 Å: in charge +4, In36, O120 and O234; in charge +3 and +2, In36. The energies and levels of such a charge include that rearrangement. With the passivant: In charge +4 the atoms ended in different forms in HSE06 and r²SCAN, so part of their difference is one of structure. With the passivant: In HSE06's charge +4 the stack has rebonded well beyond the defect, and an atom over 5 Å away has moved by over 1 Å. Its energy and levels include that rearrangement. With the passivant: In HSE06 the far atoms' potential fits the model of charge +4 poorly, so its correction is less sure.", "HSE06": 3.86, "HISS": 4.42, "TASK": 3.15}, {"member": "N", "note": "In HSE06's charge +5 the passivant has left the vacancy's neighbours, and bonds only to O177 and O233. The vacancy has itself moved or spread, so that charge's energies and levels include a rearrangement, which the bare defect's may lack. Bare: In r²SCAN charge +1 lies 0.48 eV lower, by its relaxation alone, once the defect has moved to a site nearby, which isn't counted here. Bare: In HSE06 charge +2 lies 0.31 eV lower, by its relaxation alone, once the defect has moved to a site nearby, which isn't counted here. Bare: In HSE06 these atoms have left their sites in the clean stack, by up to 1.8 Å: in charge +2 and +1, O234. The energies and levels of such a charge include that rearrangement. Bare: In charge +2 the atoms ended in different forms in HSE06 and r²SCAN, so part of their difference is one of structure. Bare: In HSE06's charge +1 the stack has rebonded well beyond the defect, and an atom over 5 Å away has moved by over 1 Å. Its energy and levels include that rearrangement. With the passivant: In HSE06 these atoms have left their sites in the clean stack, by up to 2.2 Å: in charge +5, In36, O79, Si157, Si164 and O233; in charge +4 and +3, In36, Si157 and O233; in charge +2, Si157. The energies and levels of such a charge include that rearrangement. With the passivant: In HSE06's charge +5, +4 and +3 the stack has rebonded well beyond the defect, and an atom over 5 Å away has moved by over 1 Å. Its energy and levels include that rearrangement. With the passivant: In HSE06 the far atoms' potential fits the model of charge +5 and +4 poorly, so its correction is less sure. ", "HSE06": 0.48, "HISS": 1.0, "TASK": -0.38, "r²SCAN": -0.26}, {"member": "NH", "note": "In HSE06's charge +6 the group has come apart, as H247 has left it. In HSE06's charge +5 the group has come apart, as H247 has left it. In HSE06's charge +4 the group has come apart, as H247 has left it. In HSE06's charge +3 the group has come apart, as H247 has left it. Bare: In r²SCAN charge +1 lies 0.48 eV lower, by its relaxation alone, once the defect has moved to a site nearby, which isn't counted here. Bare: In HSE06 charge +2 lies 0.31 eV lower, by its relaxation alone, once the defect has moved to a site nearby, which isn't counted here. Bare: In HSE06 these atoms have left their sites in the clean stack, by up to 1.8 Å: in charge +2 and +1, O234. The energies and levels of such a charge include that rearrangement. Bare: In charge +2 the atoms ended in different forms in HSE06 and r²SCAN, so part of their difference is one of structure. Bare: In HSE06's charge +1 the stack has rebonded well beyond the defect, and an atom over 5 Å away has moved by over 1 Å. Its energy and levels include that rearrangement. With the passivant: In HSE06 these atoms have left their sites in the clean stack, by up to 3.0 Å: in charge +6 and +5, Zn56, Si157, O177 and O233; in charge +4, Zn56 and O177; in charge +2, Si157. The energies and levels of such a charge include that rearrangement. With the passivant: In charge +6, +4, +3 and +1 the atoms ended in different forms in HSE06 and r²SCAN, so part of their difference is one of structure. With the passivant: In HSE06's charge +6, +5 and +4 the stack has rebonded well beyond the defect, and an atom over 5 Å away has moved by over 1 Å. Its energy and levels include that rearrangement. With the passivant: In HSE06 the far atoms' potential fits the model of charge +6, +5 and +4 poorly, so its correction is less sure. ", "HSE06": 0.38, "HISS": 0.7, "TASK": -0.55, "r²SCAN": -0.77}], "agreement": {"margin": 0.05, "HISS against HSE06": {"on_each_member's_sign": {"agree": 3, "disagree": 0}, "on_each_pair's_order": {"agree": 3, "disagree": 0}, "mean_difference": 0.467, "mean_absolute_difference_as_percent_of_the_mean_size": 29.7, "mean_absolute_difference_in_changes_between_members_as_percent_of_their_mean_size": 6.9}, "TASK against HSE06": {"on_each_member's_sign": {"agree": 1, "disagree": 2}, "on_each_pair's_order": {"agree": 3, "disagree": 0}, "mean_difference": -0.833, "mean_absolute_difference_as_percent_of_the_mean_size": 53.0, "mean_absolute_difference_in_changes_between_members_as_percent_of_their_mean_size": 6.3}, "r²SCAN against HSE06": {"on_each_member's_sign": {"agree": 0, "disagree": 2}, "on_each_pair's_order": {"agree": 1, "disagree": 0}, "mean_difference": -0.945, "mean_absolute_difference_as_percent_of_the_mean_size": 219.8, "mean_absolute_difference_in_changes_between_members_as_percent_of_their_mean_size": 410.0}}}, {"quantity": "the level +3/+2 with the passivant, in eV over the valence edge of amorphous InGaZnO₄", "methods_and_checks": ["Plane-wave PAW DFT, with waves that fade out about a cutoff of 510 eV and end at 561, the one k-point (¼, ¼, ¼) and 0.01 eV of Gaussian smearing. The meta-GGA r²SCAN and the screened hybrid HSE06 each relaxed all the atoms, at a fixed lattice. The learned potential PET-MAD proposed the forms. Each defect is in its lowest held charge, and a group such as OH is whole unless a note says otherwise. A layer's band edges are calculated apart, in the same functional on a k-mesh, and lined up by the potential at its inner atoms. They are the bulk material's, and lack a thin layer's confinement, though a monolayer's are those of the lone sheet. A crystal's have r²SCAN's shift from spin–orbit coupling, which nothing else has, and a glass's lie in the tails of its bands. Against 10 measured activation energies of H₂'s reaction with dangling bonds and of the H's loss, with zero-point terms, HSE06 was 0.35 eV off on average (16% of their size). That missed our marks, but beat predicting no change between like cases. The others' mean misses were: HISS 0.36 eV (17%), r²SCAN 0.39 eV (18%). At the Si and Ge of a channel, its barriers counted from H₂ in the gas were on average 0.33 eV too low (21%), and its energies to free an H atom 0.48 eV too high (18%). Some of the measured barriers count from H₂ dissolved in the oxide, which could move that first error by 0.1 eV (6%) either way. Those are all in Si, SiGe, SiC or SiO₂, and no other material's, passivant's or step's energy was checked. r²SCAN's anharmonic X–H stretches were on average 2.6% from 12 measured ones, some of them on free surfaces. That failed our check, as it did no better between like cases than predicting no change. Against 10 measured levels of dangling bonds at Si and SiC under SiO₂, HSE06 was 0.58 eV off on average (28% of the gap). That failed our check, as it did no better between like cases than predicting no change. On Si its +1/0 levels were on average 0.31 eV too low (28%), and its 0/−1 levels 0.13 eV too high (12%). On SiC those of a C adatom over a second-layer C, which may not be the measured centre, were 2.01 eV too high (62%). Against 46 measured levels of main-group defects in bulk crystals, placed in the middle of such stacks' channels, HSE06 gave a value for 43, and was 0.13 eV off on average (7% of the gap). That missed our marks, but beat predicting no change between like cases. Against 24 measured levels of transition metals placed likewise, HSE06 was 0.18 eV off on average (13% of the gap). That passed our check. Against 9 measured levels in insulators, which are less surely assigned, HSE06 gave a value for 7, and was 0.54 eV off on average (8% of the insulator's calculated gap), mostly too low. That missed our marks, but beat predicting no change between like cases. Against 36 measured valence offsets at insulators, HSE06 was 0.73 eV off on average (36% of their size), mostly too low. That missed our marks, but beat predicting no change between like cases. HSE06's isotropic hyperfine couplings were a median of 22% from 9 measured ones. That missed our marks, but beat predicting no change between like cases. For amorphous SiO₂ on amorphous InGaZnO₄ (model 2), the HSE06 barrier for holes from amorphous InGaZnO₄ into amorphous SiO₂, as a mean over its interfaces, is 0.48 eV (30%) under one laboratory's measurement."], "members": [{"member": "2 H", "note": "In HSE06 these two charges are never the lowest together. In HSE06's charge +4 the passivant has left the vacancy's neighbours, and bonds only to O233 and O76. That charge's energies and levels are those of the open vacancy with the passivant beside it. In HSE06's charge +3 the passivant has left the vacancy's neighbours, and bonds only to O134 and O233. That charge's energies and levels are those of the open vacancy with the passivant beside it. In HSE06's charge +2 the passivant has left the vacancy's neighbours, and bonds only to O134 and O233. That charge's energies and levels are those of the open vacancy with the passivant beside it. Bare: In r²SCAN charge +1 lies 0.48 eV lower, by its relaxation alone, once the defect has moved to a site nearby, which isn't counted here. Bare: In HSE06 charge +2 lies 0.30 eV lower, by its relaxation alone, once the defect has moved to a site nearby, which isn't counted here. Bare: In HSE06 these atoms have left their sites in the clean stack, by up to 2.2 Å: in charge +2, In36, O120 and O234; in charge +1, O234. The energies and levels of such a charge include that rearrangement. Bare: In charge +2 the atoms ended in different forms in HSE06 and r²SCAN, so part of their difference is one of structure. Bare: In HSE06's charge +2 and +1 the stack has rebonded well beyond the defect, and an atom over 5 Å away has moved by over 1 Å. Its energy and levels include that rearrangement. With the passivant: In HSE06 these atoms have left their sites in the clean stack, by up to 2.2 Å: in charge +4, In36, O120 and O234; in charge +3 and +2, In36. The energies and levels of such a charge include that rearrangement. With the passivant: In charge +4 the atoms ended in different forms in HSE06 and r²SCAN, so part of their difference is one of structure. With the passivant: In HSE06's charge +4 the stack has rebonded well beyond the defect, and an atom over 5 Å away has moved by over 1 Å. Its energy and levels include that rearrangement. With the passivant: In HSE06 the far atoms' potential fits the model of charge +4 poorly, so its correction is less sure.", "HSE06": 0.19, "HISS": 0.76, "TASK": -0.45}, {"member": "H", "note": "In HSE06's charge +3 the passivant has left the vacancy's neighbours, and bonds only to O76. That charge's energies and levels are those of the open vacancy with the passivant beside it. In HSE06's charge +2 the passivant has left the vacancy's neighbours, and bonds only to O76. That charge's energies and levels are those of the open vacancy with the passivant beside it. In HSE06's charge +1 the passivant has left the vacancy's neighbours, and bonds only to O76. That charge's energies and levels are those of the open vacancy with the passivant beside it. Bare: In r²SCAN charge +1 lies 0.48 eV lower, by its relaxation alone, once the defect has moved to a site nearby, which isn't counted here. Bare: In HSE06 charge +2 lies 0.30 eV lower, by its relaxation alone, once the defect has moved to a site nearby, which isn't counted here. Bare: In HSE06 these atoms have left their sites in the clean stack, by up to 2.2 Å: in charge +2, In36, O120 and O234; in charge +1, O234; in charge −1, O90 and Si157. The energies and levels of such a charge include that rearrangement. Bare: In charge +2 the atoms ended in different forms in HSE06 and r²SCAN, so part of their difference is one of structure. Bare: In HSE06's charge +2, +1 and −1 the stack has rebonded well beyond the defect, and an atom over 5 Å away has moved by over 1 Å. Its energy and levels include that rearrangement. With the passivant: In r²SCAN charge +1 lies 1.25 eV lower, by its relaxation alone, once the defect has moved to a site nearby, which isn't counted here. With the passivant: In HSE06 these atoms have left their sites in the clean stack, by up to 2.3 Å: in charge +3, In36, O90, O120 and O234; in charge +2, Si157; in charge −1, O90 and Si157. The energies and levels of such a charge include that rearrangement. With the passivant: In HSE06's charge +3 and −1 the stack has rebonded well beyond the defect, and an atom over 5 Å away has moved by over 1 Å. Its energy and levels include that rearrangement. With the passivant: In HSE06 the far atoms' potential fits the model of charge +3 poorly, so its correction is less sure.", "HISS": 2.47, "TASK": 1.67, "r²SCAN": 1.43}, {"member": "N", "note": "In HSE06 these two charges are never the lowest together. In HSE06's charge +5 the passivant has left the vacancy's neighbours, and bonds only to O177 and O233. The vacancy has itself moved or spread, so that charge's energies and levels include a rearrangement, which the bare defect's may lack. Bare: In r²SCAN charge +1 lies 0.48 eV lower, by its relaxation alone, once the defect has moved to a site nearby, which isn't counted here. Bare: In HSE06 charge +2 lies 0.31 eV lower, by its relaxation alone, once the defect has moved to a site nearby, which isn't counted here. Bare: In HSE06 these atoms have left their sites in the clean stack, by up to 1.8 Å: in charge +2 and +1, O234. The energies and levels of such a charge include that rearrangement. Bare: In charge +2 the atoms ended in different forms in HSE06 and r²SCAN, so part of their difference is one of structure. Bare: In HSE06's charge +1 the stack has rebonded well beyond the defect, and an atom over 5 Å away has moved by over 1 Å. Its energy and levels include that rearrangement. With the passivant: In HSE06 these atoms have left their sites in the clean stack, by up to 2.2 Å: in charge +5, In36, O79, Si157, Si164 and O233; in charge +4 and +3, In36, Si157 and O233; in charge +2, Si157. The energies and levels of such a charge include that rearrangement. With the passivant: In HSE06's charge +5, +4 and +3 the stack has rebonded well beyond the defect, and an atom over 5 Å away has moved by over 1 Å. Its energy and levels include that rearrangement. With the passivant: In HSE06 the far atoms' potential fits the model of charge +5 and +4 poorly, so its correction is less sure. "}, {"member": "NH", "note": "In HSE06's charge +6 the group has come apart, as H247 has left it. In HSE06's charge +5 the group has come apart, as H247 has left it. In HSE06's charge +4 the group has come apart, as H247 has left it. In HSE06's charge +3 the group has come apart, as H247 has left it. Bare: In r²SCAN charge +1 lies 0.48 eV lower, by its relaxation alone, once the defect has moved to a site nearby, which isn't counted here. Bare: In HSE06 charge +2 lies 0.31 eV lower, by its relaxation alone, once the defect has moved to a site nearby, which isn't counted here. Bare: In HSE06 these atoms have left their sites in the clean stack, by up to 1.8 Å: in charge +2 and +1, O234. The energies and levels of such a charge include that rearrangement. Bare: In charge +2 the atoms ended in different forms in HSE06 and r²SCAN, so part of their difference is one of structure. Bare: In HSE06's charge +1 the stack has rebonded well beyond the defect, and an atom over 5 Å away has moved by over 1 Å. Its energy and levels include that rearrangement. With the passivant: In HSE06 these atoms have left their sites in the clean stack, by up to 3.0 Å: in charge +6 and +5, Zn56, Si157, O177 and O233; in charge +4, Zn56 and O177; in charge +2, Si157. The energies and levels of such a charge include that rearrangement. With the passivant: In charge +6, +4, +3 and +1 the atoms ended in different forms in HSE06 and r²SCAN, so part of their difference is one of structure. With the passivant: In HSE06's charge +6, +5 and +4 the stack has rebonded well beyond the defect, and an atom over 5 Å away has moved by over 1 Å. Its energy and levels include that rearrangement. With the passivant: In HSE06 the far atoms' potential fits the model of charge +6, +5 and +4 poorly, so its correction is less sure. ", "HSE06": 0.59, "TASK": -0.52, "r²SCAN": -0.23}]}, {"quantity": "the level +2/0 with the passivant, in eV over the valence edge of amorphous InGaZnO₄", "methods_and_checks": ["Plane-wave PAW DFT, with waves that fade out about a cutoff of 510 eV and end at 561, the one k-point (¼, ¼, ¼) and 0.01 eV of Gaussian smearing. The meta-GGA r²SCAN and the screened hybrid HSE06 each relaxed all the atoms, at a fixed lattice. The learned potential PET-MAD proposed the forms. Each defect is in its lowest held charge, and a group such as OH is whole unless a note says otherwise. A layer's band edges are calculated apart, in the same functional on a k-mesh, and lined up by the potential at its inner atoms. They are the bulk material's, and lack a thin layer's confinement, though a monolayer's are those of the lone sheet. A crystal's have r²SCAN's shift from spin–orbit coupling, which nothing else has, and a glass's lie in the tails of its bands. Against 10 measured activation energies of H₂'s reaction with dangling bonds and of the H's loss, with zero-point terms, HSE06 was 0.35 eV off on average (16% of their size). That missed our marks, but beat predicting no change between like cases. The others' mean misses were: HISS 0.36 eV (17%), r²SCAN 0.39 eV (18%). At the Si and Ge of a channel, its barriers counted from H₂ in the gas were on average 0.33 eV too low (21%), and its energies to free an H atom 0.48 eV too high (18%). Some of the measured barriers count from H₂ dissolved in the oxide, which could move that first error by 0.1 eV (6%) either way. Those are all in Si, SiGe, SiC or SiO₂, and no other material's, passivant's or step's energy was checked. r²SCAN's anharmonic X–H stretches were on average 2.6% from 12 measured ones, some of them on free surfaces. That failed our check, as it did no better between like cases than predicting no change. Against 10 measured levels of dangling bonds at Si and SiC under SiO₂, HSE06 was 0.58 eV off on average (28% of the gap). That failed our check, as it did no better between like cases than predicting no change. On Si its +1/0 levels were on average 0.31 eV too low (28%), and its 0/−1 levels 0.13 eV too high (12%). On SiC those of a C adatom over a second-layer C, which may not be the measured centre, were 2.01 eV too high (62%). Against 46 measured levels of main-group defects in bulk crystals, placed in the middle of such stacks' channels, HSE06 gave a value for 43, and was 0.13 eV off on average (7% of the gap). That missed our marks, but beat predicting no change between like cases. Against 24 measured levels of transition metals placed likewise, HSE06 was 0.18 eV off on average (13% of the gap). That passed our check. Against 9 measured levels in insulators, which are less surely assigned, HSE06 gave a value for 7, and was 0.54 eV off on average (8% of the insulator's calculated gap), mostly too low. That missed our marks, but beat predicting no change between like cases. Against 36 measured valence offsets at insulators, HSE06 was 0.73 eV off on average (36% of their size), mostly too low. That missed our marks, but beat predicting no change between like cases. HSE06's isotropic hyperfine couplings were a median of 22% from 9 measured ones. That missed our marks, but beat predicting no change between like cases. For amorphous SiO₂ on amorphous InGaZnO₄ (model 2), the HSE06 barrier for holes from amorphous InGaZnO₄ into amorphous SiO₂, as a mean over its interfaces, is 0.48 eV (30%) under one laboratory's measurement."], "members": [{"member": "2 H", "note": "In HSE06's charge +4 the passivant has left the vacancy's neighbours, and bonds only to O233 and O76. That charge's energies and levels are those of the open vacancy with the passivant beside it. In HSE06's charge +3 the passivant has left the vacancy's neighbours, and bonds only to O134 and O233. That charge's energies and levels are those of the open vacancy with the passivant beside it. In HSE06's charge +2 the passivant has left the vacancy's neighbours, and bonds only to O134 and O233. That charge's energies and levels are those of the open vacancy with the passivant beside it. Bare: In r²SCAN charge +1 lies 0.48 eV lower, by its relaxation alone, once the defect has moved to a site nearby, which isn't counted here. Bare: In HSE06 charge +2 lies 0.30 eV lower, by its relaxation alone, once the defect has moved to a site nearby, which isn't counted here. Bare: In HSE06 these atoms have left their sites in the clean stack, by up to 2.2 Å: in charge +2, In36, O120 and O234; in charge +1, O234. The energies and levels of such a charge include that rearrangement. Bare: In charge +2 the atoms ended in different forms in HSE06 and r²SCAN, so part of their difference is one of structure. Bare: In HSE06's charge +2 and +1 the stack has rebonded well beyond the defect, and an atom over 5 Å away has moved by over 1 Å. Its energy and levels include that rearrangement. With the passivant: In HSE06 these atoms have left their sites in the clean stack, by up to 2.2 Å: in charge +4, In36, O120 and O234; in charge +3 and +2, In36. The energies and levels of such a charge include that rearrangement. With the passivant: In charge +4 the atoms ended in different forms in HSE06 and r²SCAN, so part of their difference is one of structure. With the passivant: In HSE06's charge +4 the stack has rebonded well beyond the defect, and an atom over 5 Å away has moved by over 1 Å. Its energy and levels include that rearrangement. With the passivant: In HSE06 the far atoms' potential fits the model of charge +4 poorly, so its correction is less sure.", "HISS": 2.44, "TASK": 1.04, "r²SCAN": 1.11}, {"member": "H and F", "note": "Bare: In r²SCAN charge +1 lies 0.48 eV lower, by its relaxation alone, once the defect has moved to a site nearby, which isn't counted here. Bare: In HSE06 charge +2 lies 0.31 eV lower, by its relaxation alone, once the defect has moved to a site nearby, which isn't counted here. Bare: In HSE06 these atoms have left their sites in the clean stack, by up to 1.8 Å: in charge +2 and +1, O234. The energies and levels of such a charge include that rearrangement. Bare: In charge +2 the atoms ended in different forms in HSE06 and r²SCAN, so part of their difference is one of structure. Bare: In HSE06's charge +1 the stack has rebonded well beyond the defect, and an atom over 5 Å away has moved by over 1 Å. Its energy and levels include that rearrangement. With the passivant: In HSE06's charge +2 every held start rebonded, so that the defect left the site at which it was made, or spread into the glass. A level to a charge that stayed includes that rearrangement, which needn't be undone when the carrier returns.", "HSE06": 1.66, "HISS": 2.16, "TASK": 0.69, "r²SCAN": 0.73}, {"member": "NH", "note": "In HSE06's charge +6 the group has come apart, as H247 has left it. In HSE06's charge +5 the group has come apart, as H247 has left it. In HSE06's charge +4 the group has come apart, as H247 has left it. In HSE06's charge +3 the group has come apart, as H247 has left it. Bare: In r²SCAN charge +1 lies 0.48 eV lower, by its relaxation alone, once the defect has moved to a site nearby, which isn't counted here. Bare: In HSE06 charge +2 lies 0.31 eV lower, by its relaxation alone, once the defect has moved to a site nearby, which isn't counted here. Bare: In HSE06 these atoms have left their sites in the clean stack, by up to 1.8 Å: in charge +2 and +1, O234. The energies and levels of such a charge include that rearrangement. Bare: In charge +2 the atoms ended in different forms in HSE06 and r²SCAN, so part of their difference is one of structure. Bare: In HSE06's charge +1 the stack has rebonded well beyond the defect, and an atom over 5 Å away has moved by over 1 Å. Its energy and levels include that rearrangement. With the passivant: In HSE06 these atoms have left their sites in the clean stack, by up to 3.0 Å: in charge +6 and +5, Zn56, Si157, O177 and O233; in charge +4, Zn56 and O177; in charge +2, Si157. The energies and levels of such a charge include that rearrangement. With the passivant: In charge +6, +4, +3 and +1 the atoms ended in different forms in HSE06 and r²SCAN, so part of their difference is one of structure. With the passivant: In HSE06's charge +6, +5 and +4 the stack has rebonded well beyond the defect, and an atom over 5 Å away has moved by over 1 Å. Its energy and levels include that rearrangement. With the passivant: In HSE06 the far atoms' potential fits the model of charge +6, +5 and +4 poorly, so its correction is less sure. ", "HISS": 1.03, "TASK": -0.39, "r²SCAN": -0.27}, {"member": "S", "note": "Bare: In r²SCAN charge +1 lies 0.48 eV lower, by its relaxation alone, once the defect has moved to a site nearby, which isn't counted here. Bare: In HSE06 charge +2 lies 0.31 eV lower, by its relaxation alone, once the defect has moved to a site nearby, which isn't counted here. Bare: In HSE06 these atoms have left their sites in the clean stack, by up to 1.8 Å: in charge +2 and +1, O234. The energies and levels of such a charge include that rearrangement. Bare: In charge +2 the atoms ended in different forms in HSE06 and r²SCAN, so part of their difference is one of structure. Bare: In HSE06's charge +1 the stack has rebonded well beyond the defect, and an atom over 5 Å away has moved by over 1 Å. Its energy and levels include that rearrangement. With the passivant: In charge +1 the atoms ended in different forms in HSE06 and r²SCAN, so part of their difference is one of structure. ", "HSE06": 1.39, "HISS": 1.83, "TASK": 0.45, "r²SCAN": 0.49}]}, {"quantity": "the level +1/0 with the passivant, in eV over the valence edge of amorphous InGaZnO₄", "methods_and_checks": ["Plane-wave PAW DFT, with waves that fade out about a cutoff of 510 eV and end at 561, the one k-point (¼, ¼, ¼) and 0.01 eV of Gaussian smearing. The meta-GGA r²SCAN and the screened hybrid HSE06 each relaxed all the atoms, at a fixed lattice. The learned potential PET-MAD proposed the forms. Each defect is in its lowest held charge, and a group such as OH is whole unless a note says otherwise. A layer's band edges are calculated apart, in the same functional on a k-mesh, and lined up by the potential at its inner atoms. They are the bulk material's, and lack a thin layer's confinement, though a monolayer's are those of the lone sheet. A crystal's have r²SCAN's shift from spin–orbit coupling, which nothing else has, and a glass's lie in the tails of its bands. Against 10 measured activation energies of H₂'s reaction with dangling bonds and of the H's loss, with zero-point terms, HSE06 was 0.35 eV off on average (16% of their size). That missed our marks, but beat predicting no change between like cases. The others' mean misses were: HISS 0.36 eV (17%), r²SCAN 0.39 eV (18%). At the Si and Ge of a channel, its barriers counted from H₂ in the gas were on average 0.33 eV too low (21%), and its energies to free an H atom 0.48 eV too high (18%). Some of the measured barriers count from H₂ dissolved in the oxide, which could move that first error by 0.1 eV (6%) either way. Those are all in Si, SiGe, SiC or SiO₂, and no other material's, passivant's or step's energy was checked. r²SCAN's anharmonic X–H stretches were on average 2.6% from 12 measured ones, some of them on free surfaces. That failed our check, as it did no better between like cases than predicting no change. Against 10 measured levels of dangling bonds at Si and SiC under SiO₂, HSE06 was 0.58 eV off on average (28% of the gap). That failed our check, as it did no better between like cases than predicting no change. On Si its +1/0 levels were on average 0.31 eV too low (28%), and its 0/−1 levels 0.13 eV too high (12%). On SiC those of a C adatom over a second-layer C, which may not be the measured centre, were 2.01 eV too high (62%). Against 46 measured levels of main-group defects in bulk crystals, placed in the middle of such stacks' channels, HSE06 gave a value for 43, and was 0.13 eV off on average (7% of the gap). That missed our marks, but beat predicting no change between like cases. Against 24 measured levels of transition metals placed likewise, HSE06 was 0.18 eV off on average (13% of the gap). That passed our check. Against 9 measured levels in insulators, which are less surely assigned, HSE06 gave a value for 7, and was 0.54 eV off on average (8% of the insulator's calculated gap), mostly too low. That missed our marks, but beat predicting no change between like cases. Against 36 measured valence offsets at insulators, HSE06 was 0.73 eV off on average (36% of their size), mostly too low. That missed our marks, but beat predicting no change between like cases. HSE06's isotropic hyperfine couplings were a median of 22% from 9 measured ones. That missed our marks, but beat predicting no change between like cases. For amorphous SiO₂ on amorphous InGaZnO₄ (model 2), the HSE06 barrier for holes from amorphous InGaZnO₄ into amorphous SiO₂, as a mean over its interfaces, is 0.48 eV (30%) under one laboratory's measurement."], "members": [{"member": "Cl", "note": "Bare: In r²SCAN charge +1 lies 0.48 eV lower, by its relaxation alone, once the defect has moved to a site nearby, which isn't counted here. Bare: In HSE06 charge +2 lies 0.31 eV lower, by its relaxation alone, once the defect has moved to a site nearby, which isn't counted here. Bare: In HSE06 these atoms have left their sites in the clean stack, by up to 1.8 Å: in charge +2 and +1, O234. The energies and levels of such a charge include that rearrangement. Bare: In charge +2 the atoms ended in different forms in HSE06 and r²SCAN, so part of their difference is one of structure. Bare: In HSE06's charge +1 the stack has rebonded well beyond the defect, and an atom over 5 Å away has moved by over 1 Å. Its energy and levels include that rearrangement. With the passivant: In r²SCAN charge +1 lies 0.50 eV lower, by its relaxation alone, once the defect has moved to a site nearby, which isn't counted here.", "HSE06": 3.72, "HISS": 4.31, "TASK": 3.05, "r²SCAN": 2.61}, {"member": "N", "note": "In HSE06's charge +5 the passivant has left the vacancy's neighbours, and bonds only to O177 and O233. The vacancy has itself moved or spread, so that charge's energies and levels include a rearrangement, which the bare defect's may lack. Bare: In r²SCAN charge +1 lies 0.48 eV lower, by its relaxation alone, once the defect has moved to a site nearby, which isn't counted here. Bare: In HSE06 charge +2 lies 0.31 eV lower, by its relaxation alone, once the defect has moved to a site nearby, which isn't counted here. Bare: In HSE06 these atoms have left their sites in the clean stack, by up to 1.8 Å: in charge +2 and +1, O234. The energies and levels of such a charge include that rearrangement. Bare: In charge +2 the atoms ended in different forms in HSE06 and r²SCAN, so part of their difference is one of structure. Bare: In HSE06's charge +1 the stack has rebonded well beyond the defect, and an atom over 5 Å away has moved by over 1 Å. Its energy and levels include that rearrangement. With the passivant: In HSE06 these atoms have left their sites in the clean stack, by up to 2.2 Å: in charge +5, In36, O79, Si157, Si164 and O233; in charge +4 and +3, In36, Si157 and O233; in charge +2, Si157. The energies and levels of such a charge include that rearrangement. With the passivant: In HSE06's charge +5, +4 and +3 the stack has rebonded well beyond the defect, and an atom over 5 Å away has moved by over 1 Å. Its energy and levels include that rearrangement. With the passivant: In HSE06 the far atoms' potential fits the model of charge +5 and +4 poorly, so its correction is less sure. ", "HSE06": 1.4, "HISS": 1.68, "TASK": 0.31, "r²SCAN": 0.38}, {"member": "NH", "note": "In HSE06 these two charges are never the lowest together. In HSE06's charge +6 the group has come apart, as H247 has left it. In HSE06's charge +5 the group has come apart, as H247 has left it. In HSE06's charge +4 the group has come apart, as H247 has left it. In HSE06's charge +3 the group has come apart, as H247 has left it. Bare: In r²SCAN charge +1 lies 0.48 eV lower, by its relaxation alone, once the defect has moved to a site nearby, which isn't counted here. Bare: In HSE06 charge +2 lies 0.31 eV lower, by its relaxation alone, once the defect has moved to a site nearby, which isn't counted here. Bare: In HSE06 these atoms have left their sites in the clean stack, by up to 1.8 Å: in charge +2 and +1, O234. The energies and levels of such a charge include that rearrangement. Bare: In charge +2 the atoms ended in different forms in HSE06 and r²SCAN, so part of their difference is one of structure. Bare: In HSE06's charge +1 the stack has rebonded well beyond the defect, and an atom over 5 Å away has moved by over 1 Å. Its energy and levels include that rearrangement. With the passivant: In HSE06 these atoms have left their sites in the clean stack, by up to 3.0 Å: in charge +6 and +5, Zn56, Si157, O177 and O233; in charge +4, Zn56 and O177; in charge +2, Si157. The energies and levels of such a charge include that rearrangement. With the passivant: In charge +6, +4, +3 and +1 the atoms ended in different forms in HSE06 and r²SCAN, so part of their difference is one of structure. With the passivant: In HSE06's charge +6, +5 and +4 the stack has rebonded well beyond the defect, and an atom over 5 Å away has moved by over 1 Å. Its energy and levels include that rearrangement. With the passivant: In HSE06 the far atoms' potential fits the model of charge +6, +5 and +4 poorly, so its correction is less sure. ", "HSE06": 0.38, "HISS": 0.91, "TASK": -0.52}, {"member": "S", "note": "In HSE06 these two charges are never the lowest together. Bare: In r²SCAN charge +1 lies 0.48 eV lower, by its relaxation alone, once the defect has moved to a site nearby, which isn't counted here. Bare: In HSE06 charge +2 lies 0.31 eV lower, by its relaxation alone, once the defect has moved to a site nearby, which isn't counted here. Bare: In HSE06 these atoms have left their sites in the clean stack, by up to 1.8 Å: in charge +2 and +1, O234. The energies and levels of such a charge include that rearrangement. Bare: In charge +2 the atoms ended in different forms in HSE06 and r²SCAN, so part of their difference is one of structure. Bare: In HSE06's charge +1 the stack has rebonded well beyond the defect, and an atom over 5 Å away has moved by over 1 Å. Its energy and levels include that rearrangement. With the passivant: In charge +1 the atoms ended in different forms in HSE06 and r²SCAN, so part of their difference is one of structure. ", "HSE06": 0.73, "HISS": 1.19, "TASK": -0.2, "r²SCAN": 0.06}]}, {"quantity": "the level +1/−1 with the passivant, in eV over the valence edge of amorphous InGaZnO₄", "methods_and_checks": ["Plane-wave PAW DFT, with waves that fade out about a cutoff of 510 eV and end at 561, the one k-point (¼, ¼, ¼) and 0.01 eV of Gaussian smearing. The meta-GGA r²SCAN and the screened hybrid HSE06 each relaxed all the atoms, at a fixed lattice. The learned potential PET-MAD proposed the forms. Each defect is in its lowest held charge, and a group such as OH is whole unless a note says otherwise. A layer's band edges are calculated apart, in the same functional on a k-mesh, and lined up by the potential at its inner atoms. They are the bulk material's, and lack a thin layer's confinement, though a monolayer's are those of the lone sheet. A crystal's have r²SCAN's shift from spin–orbit coupling, which nothing else has, and a glass's lie in the tails of its bands. Against 10 measured activation energies of H₂'s reaction with dangling bonds and of the H's loss, with zero-point terms, HSE06 was 0.35 eV off on average (16% of their size). That missed our marks, but beat predicting no change between like cases. The others' mean misses were: HISS 0.36 eV (17%), r²SCAN 0.39 eV (18%). At the Si and Ge of a channel, its barriers counted from H₂ in the gas were on average 0.33 eV too low (21%), and its energies to free an H atom 0.48 eV too high (18%). Some of the measured barriers count from H₂ dissolved in the oxide, which could move that first error by 0.1 eV (6%) either way. Those are all in Si, SiGe, SiC or SiO₂, and no other material's, passivant's or step's energy was checked. r²SCAN's anharmonic X–H stretches were on average 2.6% from 12 measured ones, some of them on free surfaces. That failed our check, as it did no better between like cases than predicting no change. Against 10 measured levels of dangling bonds at Si and SiC under SiO₂, HSE06 was 0.58 eV off on average (28% of the gap). That failed our check, as it did no better between like cases than predicting no change. On Si its +1/0 levels were on average 0.31 eV too low (28%), and its 0/−1 levels 0.13 eV too high (12%). On SiC those of a C adatom over a second-layer C, which may not be the measured centre, were 2.01 eV too high (62%). Against 46 measured levels of main-group defects in bulk crystals, placed in the middle of such stacks' channels, HSE06 gave a value for 43, and was 0.13 eV off on average (7% of the gap). That missed our marks, but beat predicting no change between like cases. Against 24 measured levels of transition metals placed likewise, HSE06 was 0.18 eV off on average (13% of the gap). That passed our check. Against 9 measured levels in insulators, which are less surely assigned, HSE06 gave a value for 7, and was 0.54 eV off on average (8% of the insulator's calculated gap), mostly too low. That missed our marks, but beat predicting no change between like cases. Against 36 measured valence offsets at insulators, HSE06 was 0.73 eV off on average (36% of their size), mostly too low. That missed our marks, but beat predicting no change between like cases. HSE06's isotropic hyperfine couplings were a median of 22% from 9 measured ones. That missed our marks, but beat predicting no change between like cases. For amorphous SiO₂ on amorphous InGaZnO₄ (model 2), the HSE06 barrier for holes from amorphous InGaZnO₄ into amorphous SiO₂, as a mean over its interfaces, is 0.48 eV (30%) under one laboratory's measurement."], "members": [{"member": "F", "note": "Bare: In r²SCAN charge +1 lies 0.48 eV lower, by its relaxation alone, once the defect has moved to a site nearby, which isn't counted here. Bare: In HSE06 charge +2 lies 0.31 eV lower, by its relaxation alone, once the defect has moved to a site nearby, which isn't counted here. Bare: In HSE06 these atoms have left their sites in the clean stack, by up to 1.8 Å: in charge +2 and +1, O234. The energies and levels of such a charge include that rearrangement. Bare: In charge +2 the atoms ended in different forms in HSE06 and r²SCAN, so part of their difference is one of structure. Bare: In HSE06's charge +1 the stack has rebonded well beyond the defect, and an atom over 5 Å away has moved by over 1 Å. Its energy and levels include that rearrangement. With the passivant: In r²SCAN charge +1 lies 0.75 eV lower, by its relaxation alone, once the defect has moved to a site nearby, which isn't counted here. With the passivant: In HSE06's charge −1 the stack has rebonded well beyond the defect, and an atom over 5 Å away has moved by over 1 Å. Its energy and levels include that rearrangement.", "HSE06": 2.75, "HISS": 3.37, "TASK": 2.08, "r²SCAN": 1.87}, {"member": "H", "note": "In HSE06's charge +3 the passivant has left the vacancy's neighbours, and bonds only to O76. That charge's energies and levels are those of the open vacancy with the passivant beside it. In HSE06's charge +2 the passivant has left the vacancy's neighbours, and bonds only to O76. That charge's energies and levels are those of the open vacancy with the passivant beside it. In HSE06's charge +1 the passivant has left the vacancy's neighbours, and bonds only to O76. That charge's energies and levels are those of the open vacancy with the passivant beside it. Bare: In r²SCAN charge +1 lies 0.48 eV lower, by its relaxation alone, once the defect has moved to a site nearby, which isn't counted here. Bare: In HSE06 charge +2 lies 0.30 eV lower, by its relaxation alone, once the defect has moved to a site nearby, which isn't counted here. Bare: In HSE06 these atoms have left their sites in the clean stack, by up to 2.2 Å: in charge +2, In36, O120 and O234; in charge +1, O234; in charge −1, O90 and Si157. The energies and levels of such a charge include that rearrangement. Bare: In charge +2 the atoms ended in different forms in HSE06 and r²SCAN, so part of their difference is one of structure. Bare: In HSE06's charge +2, +1 and −1 the stack has rebonded well beyond the defect, and an atom over 5 Å away has moved by over 1 Å. Its energy and levels include that rearrangement. With the passivant: In r²SCAN charge +1 lies 1.25 eV lower, by its relaxation alone, once the defect has moved to a site nearby, which isn't counted here. With the passivant: In HSE06 these atoms have left their sites in the clean stack, by up to 2.3 Å: in charge +3, In36, O90, O120 and O234; in charge +2, Si157; in charge −1, O90 and Si157. The energies and levels of such a charge include that rearrangement. With the passivant: In HSE06's charge +3 and −1 the stack has rebonded well beyond the defect, and an atom over 5 Å away has moved by over 1 Å. Its energy and levels include that rearrangement. With the passivant: In HSE06 the far atoms' potential fits the model of charge +3 poorly, so its correction is less sure.", "HSE06": 2.53, "HISS": 3.03, "TASK": 1.72, "r²SCAN": 1.61}], "agreement": {"margin": 0.05, "HISS against HSE06": {"on_each_member's_sign": {"agree": 2, "disagree": 0}, "on_each_pair's_order": {"agree": 1, "disagree": 0}, "mean_difference": 0.56, "mean_absolute_difference_as_percent_of_the_mean_size": 21.2, "mean_absolute_difference_in_changes_between_members_as_percent_of_their_mean_size": 54.5}, "TASK against HSE06": {"on_each_member's_sign": {"agree": 2, "disagree": 0}, "on_each_pair's_order": {"agree": 1, "disagree": 0}, "mean_difference": -0.74, "mean_absolute_difference_as_percent_of_the_mean_size": 28.0, "mean_absolute_difference_in_changes_between_members_as_percent_of_their_mean_size": 63.6}, "r²SCAN against HSE06": {"on_each_member's_sign": {"agree": 2, "disagree": 0}, "on_each_pair's_order": {"agree": 1, "disagree": 0}, "mean_difference": -0.9, "mean_absolute_difference_as_percent_of_the_mean_size": 34.1, "mean_absolute_difference_in_changes_between_members_as_percent_of_their_mean_size": 18.2}}}, {"quantity": "the level +2/+1 with the passivant, in eV over the valence edge of amorphous InGaZnO₄", "methods_and_checks": ["Plane-wave PAW DFT, with waves that fade out about a cutoff of 510 eV and end at 561, the one k-point (¼, ¼, ¼) and 0.01 eV of Gaussian smearing. The meta-GGA r²SCAN and the screened hybrid HSE06 each relaxed all the atoms, at a fixed lattice. The learned potential PET-MAD proposed the forms. Each defect is in its lowest held charge, and a group such as OH is whole unless a note says otherwise. A layer's band edges are calculated apart, in the same functional on a k-mesh, and lined up by the potential at its inner atoms. They are the bulk material's, and lack a thin layer's confinement, though a monolayer's are those of the lone sheet. A crystal's have r²SCAN's shift from spin–orbit coupling, which nothing else has, and a glass's lie in the tails of its bands. Against 10 measured activation energies of H₂'s reaction with dangling bonds and of the H's loss, with zero-point terms, HSE06 was 0.35 eV off on average (16% of their size). That missed our marks, but beat predicting no change between like cases. The others' mean misses were: HISS 0.36 eV (17%), r²SCAN 0.39 eV (18%). At the Si and Ge of a channel, its barriers counted from H₂ in the gas were on average 0.33 eV too low (21%), and its energies to free an H atom 0.48 eV too high (18%). Some of the measured barriers count from H₂ dissolved in the oxide, which could move that first error by 0.1 eV (6%) either way. Those are all in Si, SiGe, SiC or SiO₂, and no other material's, passivant's or step's energy was checked. r²SCAN's anharmonic X–H stretches were on average 2.6% from 12 measured ones, some of them on free surfaces. That failed our check, as it did no better between like cases than predicting no change. Against 10 measured levels of dangling bonds at Si and SiC under SiO₂, HSE06 was 0.58 eV off on average (28% of the gap). That failed our check, as it did no better between like cases than predicting no change. On Si its +1/0 levels were on average 0.31 eV too low (28%), and its 0/−1 levels 0.13 eV too high (12%). On SiC those of a C adatom over a second-layer C, which may not be the measured centre, were 2.01 eV too high (62%). Against 46 measured levels of main-group defects in bulk crystals, placed in the middle of such stacks' channels, HSE06 gave a value for 43, and was 0.13 eV off on average (7% of the gap). That missed our marks, but beat predicting no change between like cases. Against 24 measured levels of transition metals placed likewise, HSE06 was 0.18 eV off on average (13% of the gap). That passed our check. Against 9 measured levels in insulators, which are less surely assigned, HSE06 gave a value for 7, and was 0.54 eV off on average (8% of the insulator's calculated gap), mostly too low. That missed our marks, but beat predicting no change between like cases. Against 36 measured valence offsets at insulators, HSE06 was 0.73 eV off on average (36% of their size), mostly too low. That missed our marks, but beat predicting no change between like cases. HSE06's isotropic hyperfine couplings were a median of 22% from 9 measured ones. That missed our marks, but beat predicting no change between like cases. For amorphous SiO₂ on amorphous InGaZnO₄ (model 2), the HSE06 barrier for holes from amorphous InGaZnO₄ into amorphous SiO₂, as a mean over its interfaces, is 0.48 eV (30%) under one laboratory's measurement."], "members": [{"member": "H", "note": "In HSE06's charge +3 the passivant has left the vacancy's neighbours, and bonds only to O76. That charge's energies and levels are those of the open vacancy with the passivant beside it. In HSE06's charge +2 the passivant has left the vacancy's neighbours, and bonds only to O76. That charge's energies and levels are those of the open vacancy with the passivant beside it. In HSE06's charge +1 the passivant has left the vacancy's neighbours, and bonds only to O76. That charge's energies and levels are those of the open vacancy with the passivant beside it. Bare: In r²SCAN charge +1 lies 0.48 eV lower, by its relaxation alone, once the defect has moved to a site nearby, which isn't counted here. Bare: In HSE06 charge +2 lies 0.30 eV lower, by its relaxation alone, once the defect has moved to a site nearby, which isn't counted here. Bare: In HSE06 these atoms have left their sites in the clean stack, by up to 2.2 Å: in charge +2, In36, O120 and O234; in charge +1, O234; in charge −1, O90 and Si157. The energies and levels of such a charge include that rearrangement. Bare: In charge +2 the atoms ended in different forms in HSE06 and r²SCAN, so part of their difference is one of structure. Bare: In HSE06's charge +2, +1 and −1 the stack has rebonded well beyond the defect, and an atom over 5 Å away has moved by over 1 Å. Its energy and levels include that rearrangement. With the passivant: In r²SCAN charge +1 lies 1.25 eV lower, by its relaxation alone, once the defect has moved to a site nearby, which isn't counted here. With the passivant: In HSE06 these atoms have left their sites in the clean stack, by up to 2.3 Å: in charge +3, In36, O90, O120 and O234; in charge +2, Si157; in charge −1, O90 and Si157. The energies and levels of such a charge include that rearrangement. With the passivant: In HSE06's charge +3 and −1 the stack has rebonded well beyond the defect, and an atom over 5 Å away has moved by over 1 Å. Its energy and levels include that rearrangement. With the passivant: In HSE06 the far atoms' potential fits the model of charge +3 poorly, so its correction is less sure.", "HSE06": 2.28, "HISS": 3.03, "TASK": 1.21, "r²SCAN": 1.48}, {"member": "N", "note": "In HSE06 these two charges are never the lowest together. In HSE06's charge +5 the passivant has left the vacancy's neighbours, and bonds only to O177 and O233. The vacancy has itself moved or spread, so that charge's energies and levels include a rearrangement, which the bare defect's may lack. Bare: In r²SCAN charge +1 lies 0.48 eV lower, by its relaxation alone, once the defect has moved to a site nearby, which isn't counted here. Bare: In HSE06 charge +2 lies 0.31 eV lower, by its relaxation alone, once the defect has moved to a site nearby, which isn't counted here. Bare: In HSE06 these atoms have left their sites in the clean stack, by up to 1.8 Å: in charge +2 and +1, O234. The energies and levels of such a charge include that rearrangement. Bare: In charge +2 the atoms ended in different forms in HSE06 and r²SCAN, so part of their difference is one of structure. Bare: In HSE06's charge +1 the stack has rebonded well beyond the defect, and an atom over 5 Å away has moved by over 1 Å. Its energy and levels include that rearrangement. With the passivant: In HSE06 these atoms have left their sites in the clean stack, by up to 2.2 Å: in charge +5, In36, O79, Si157, Si164 and O233; in charge +4 and +3, In36, Si157 and O233; in charge +2, Si157. The energies and levels of such a charge include that rearrangement. With the passivant: In HSE06's charge +5, +4 and +3 the stack has rebonded well beyond the defect, and an atom over 5 Å away has moved by over 1 Å. Its energy and levels include that rearrangement. With the passivant: In HSE06 the far atoms' potential fits the model of charge +5 and +4 poorly, so its correction is less sure. ", "HSE06": 0.83, "HISS": 1.28, "TASK": -0.11, "r²SCAN": 0.04}, {"member": "NH", "note": "In HSE06 these two charges are never the lowest together. In HSE06's charge +6 the group has come apart, as H247 has left it. In HSE06's charge +5 the group has come apart, as H247 has left it. In HSE06's charge +4 the group has come apart, as H247 has left it. In HSE06's charge +3 the group has come apart, as H247 has left it. Bare: In r²SCAN charge +1 lies 0.48 eV lower, by its relaxation alone, once the defect has moved to a site nearby, which isn't counted here. Bare: In HSE06 charge +2 lies 0.31 eV lower, by its relaxation alone, once the defect has moved to a site nearby, which isn't counted here. Bare: In HSE06 these atoms have left their sites in the clean stack, by up to 1.8 Å: in charge +2 and +1, O234. The energies and levels of such a charge include that rearrangement. Bare: In charge +2 the atoms ended in different forms in HSE06 and r²SCAN, so part of their difference is one of structure. Bare: In HSE06's charge +1 the stack has rebonded well beyond the defect, and an atom over 5 Å away has moved by over 1 Å. Its energy and levels include that rearrangement. With the passivant: In HSE06 these atoms have left their sites in the clean stack, by up to 3.0 Å: in charge +6 and +5, Zn56, Si157, O177 and O233; in charge +4, Zn56 and O177; in charge +2, Si157. The energies and levels of such a charge include that rearrangement. With the passivant: In charge +6, +4, +3 and +1 the atoms ended in different forms in HSE06 and r²SCAN, so part of their difference is one of structure. With the passivant: In HSE06's charge +6, +5 and +4 the stack has rebonded well beyond the defect, and an atom over 5 Å away has moved by over 1 Å. Its energy and levels include that rearrangement. With the passivant: In HSE06 the far atoms' potential fits the model of charge +6, +5 and +4 poorly, so its correction is less sure. ", "HSE06": 0.9, "TASK": -0.27, "r²SCAN": 0.11}, {"member": "S", "note": "In HSE06 these two charges are never the lowest together. Bare: In r²SCAN charge +1 lies 0.48 eV lower, by its relaxation alone, once the defect has moved to a site nearby, which isn't counted here. Bare: In HSE06 charge +2 lies 0.31 eV lower, by its relaxation alone, once the defect has moved to a site nearby, which isn't counted here. Bare: In HSE06 these atoms have left their sites in the clean stack, by up to 1.8 Å: in charge +2 and +1, O234. The energies and levels of such a charge include that rearrangement. Bare: In charge +2 the atoms ended in different forms in HSE06 and r²SCAN, so part of their difference is one of structure. Bare: In HSE06's charge +1 the stack has rebonded well beyond the defect, and an atom over 5 Å away has moved by over 1 Å. Its energy and levels include that rearrangement. With the passivant: In charge +1 the atoms ended in different forms in HSE06 and r²SCAN, so part of their difference is one of structure. ", "HISS": 2.47, "TASK": 1.09}]}, {"quantity": "the level +5/+4 with the passivant, in eV over the valence edge of amorphous InGaZnO₄", "methods_and_checks": ["Plane-wave PAW DFT, with waves that fade out about a cutoff of 510 eV and end at 561, the one k-point (¼, ¼, ¼) and 0.01 eV of Gaussian smearing. The meta-GGA r²SCAN and the screened hybrid HSE06 each relaxed all the atoms, at a fixed lattice. The learned potential PET-MAD proposed the forms. Each defect is in its lowest held charge, and a group such as OH is whole unless a note says otherwise. A layer's band edges are calculated apart, in the same functional on a k-mesh, and lined up by the potential at its inner atoms. They are the bulk material's, and lack a thin layer's confinement, though a monolayer's are those of the lone sheet. A crystal's have r²SCAN's shift from spin–orbit coupling, which nothing else has, and a glass's lie in the tails of its bands. Against 10 measured activation energies of H₂'s reaction with dangling bonds and of the H's loss, with zero-point terms, HSE06 was 0.35 eV off on average (16% of their size). That missed our marks, but beat predicting no change between like cases. The others' mean misses were: HISS 0.36 eV (17%), r²SCAN 0.39 eV (18%). At the Si and Ge of a channel, its barriers counted from H₂ in the gas were on average 0.33 eV too low (21%), and its energies to free an H atom 0.48 eV too high (18%). Some of the measured barriers count from H₂ dissolved in the oxide, which could move that first error by 0.1 eV (6%) either way. Those are all in Si, SiGe, SiC or SiO₂, and no other material's, passivant's or step's energy was checked. r²SCAN's anharmonic X–H stretches were on average 2.6% from 12 measured ones, some of them on free surfaces. That failed our check, as it did no better between like cases than predicting no change. Against 10 measured levels of dangling bonds at Si and SiC under SiO₂, HSE06 was 0.58 eV off on average (28% of the gap). That failed our check, as it did no better between like cases than predicting no change. On Si its +1/0 levels were on average 0.31 eV too low (28%), and its 0/−1 levels 0.13 eV too high (12%). On SiC those of a C adatom over a second-layer C, which may not be the measured centre, were 2.01 eV too high (62%). Against 46 measured levels of main-group defects in bulk crystals, placed in the middle of such stacks' channels, HSE06 gave a value for 43, and was 0.13 eV off on average (7% of the gap). That missed our marks, but beat predicting no change between like cases. Against 24 measured levels of transition metals placed likewise, HSE06 was 0.18 eV off on average (13% of the gap). That passed our check. Against 9 measured levels in insulators, which are less surely assigned, HSE06 gave a value for 7, and was 0.54 eV off on average (8% of the insulator's calculated gap), mostly too low. That missed our marks, but beat predicting no change between like cases. Against 36 measured valence offsets at insulators, HSE06 was 0.73 eV off on average (36% of their size), mostly too low. That missed our marks, but beat predicting no change between like cases. HSE06's isotropic hyperfine couplings were a median of 22% from 9 measured ones. That missed our marks, but beat predicting no change between like cases. For amorphous SiO₂ on amorphous InGaZnO₄ (model 2), the HSE06 barrier for holes from amorphous InGaZnO₄ into amorphous SiO₂, as a mean over its interfaces, is 0.48 eV (30%) under one laboratory's measurement."], "members": [{"member": "N", "note": "In HSE06's charge +5 the passivant has left the vacancy's neighbours, and bonds only to O177 and O233. The vacancy has itself moved or spread, so that charge's energies and levels include a rearrangement, which the bare defect's may lack. Bare: In r²SCAN charge +1 lies 0.48 eV lower, by its relaxation alone, once the defect has moved to a site nearby, which isn't counted here. Bare: In HSE06 charge +2 lies 0.31 eV lower, by its relaxation alone, once the defect has moved to a site nearby, which isn't counted here. Bare: In HSE06 these atoms have left their sites in the clean stack, by up to 1.8 Å: in charge +2 and +1, O234. The energies and levels of such a charge include that rearrangement. Bare: In charge +2 the atoms ended in different forms in HSE06 and r²SCAN, so part of their difference is one of structure. Bare: In HSE06's charge +1 the stack has rebonded well beyond the defect, and an atom over 5 Å away has moved by over 1 Å. Its energy and levels include that rearrangement. With the passivant: In HSE06 these atoms have left their sites in the clean stack, by up to 2.2 Å: in charge +5, In36, O79, Si157, Si164 and O233; in charge +4 and +3, In36, Si157 and O233; in charge +2, Si157. The energies and levels of such a charge include that rearrangement. With the passivant: In HSE06's charge +5, +4 and +3 the stack has rebonded well beyond the defect, and an atom over 5 Å away has moved by over 1 Å. Its energy and levels include that rearrangement. With the passivant: In HSE06 the far atoms' potential fits the model of charge +5 and +4 poorly, so its correction is less sure. ", "HSE06": 0.0}, {"member": "NH", "note": "In HSE06's charge +6 the group has come apart, as H247 has left it. In HSE06's charge +5 the group has come apart, as H247 has left it. In HSE06's charge +4 the group has come apart, as H247 has left it. In HSE06's charge +3 the group has come apart, as H247 has left it. Bare: In r²SCAN charge +1 lies 0.48 eV lower, by its relaxation alone, once the defect has moved to a site nearby, which isn't counted here. Bare: In HSE06 charge +2 lies 0.31 eV lower, by its relaxation alone, once the defect has moved to a site nearby, which isn't counted here. Bare: In HSE06 these atoms have left their sites in the clean stack, by up to 1.8 Å: in charge +2 and +1, O234. The energies and levels of such a charge include that rearrangement. Bare: In charge +2 the atoms ended in different forms in HSE06 and r²SCAN, so part of their difference is one of structure. Bare: In HSE06's charge +1 the stack has rebonded well beyond the defect, and an atom over 5 Å away has moved by over 1 Å. Its energy and levels include that rearrangement. With the passivant: In HSE06 these atoms have left their sites in the clean stack, by up to 3.0 Å: in charge +6 and +5, Zn56, Si157, O177 and O233; in charge +4, Zn56 and O177; in charge +2, Si157. The energies and levels of such a charge include that rearrangement. With the passivant: In charge +6, +4, +3 and +1 the atoms ended in different forms in HSE06 and r²SCAN, so part of their difference is one of structure. With the passivant: In HSE06's charge +6, +5 and +4 the stack has rebonded well beyond the defect, and an atom over 5 Å away has moved by over 1 Å. Its energy and levels include that rearrangement. With the passivant: In HSE06 the far atoms' potential fits the model of charge +6, +5 and +4 poorly, so its correction is less sure. ", "HSE06": 0.16, "HISS": 0.56, "TASK": -1.07, "r²SCAN": -0.55}]}]}